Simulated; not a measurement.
{"formula": "MgHg2Te3", "space_group": "Cmc2_1", "property": "point defect", "of": {"defect": "Te vacancy", "site": ["Te", "8b", 0.1642, 0.3326, 0.8743]}, "method": {"name": "HSE06 supercell at one k-point, with the atoms held where r²SCAN+rVV10 left them after a search in PBEsol, and corrected for its size", "program": "VASP 6.6.1, with our DFT code for the band gap and the permittivities, and pydefect 0.10.1 for the correction", "known_error": "Seven anion vacancies' levels were 0.5 eV from measured ones on average."}, "notes": ["Only the nearest neighbours are listed, so longer bonds may be left out.", "The remaining notes are on the crystal's structure and ground state.", "Without spin–orbit coupling, a narrow gap in r²SCAN+rVV10 of a compound of Sb, Te, Hg or Tl can be too wide as well as too narrow.", "With spin–orbit coupling a gap in r²SCAN+rVV10 is usually too narrow, so it needn't be nearer the real one than the gap without."], "caution": "Some of these results are doubtful; see the notes after them.", "structure": {"cell": {"a": 13.738, "b": 7.936, "c": 7.547}, "sites": [["Mg", "4a", 0, 0.1654, 0], ["Hg", "8b", 0.167, 0.3314, 0.4991], ["Te", "4a", 0, 0.1616, 0.3684], ["Te", "8b", 0.1642, 0.3326, 0.8743]], "relaxed_in": "r²SCAN+rVV10", "starting_structure": "a calculated one from the Open Quantum Materials Database"}, "values": {"host_band_gap_eV": 1.12, "stable_charges": [2, 0], "further_charges_may_be_stable": true, "transition_levels": [{"charges": "+2/0", "above_valence_band_eV": 0.67, "below_conduction_band_eV": 0.46}]}, "ground_state": {"method": "r²SCAN+rVV10", "program": "our DFT code", "energy_above_hull_meV_per_atom": 18, "magnetic_order": "none"}, "notes_on_the_results": {"notes": ["Charges from +2 to 0 were calculated, in a supercell of 48 atoms whose images lie 11.0 Å apart. There, at one mean-value k-point, away from Γ, VASP relaxed nine defect structures with PBEsol, and then, with r²SCAN+rVV10, the best at each charge that the defect held. A relaxation stops, often at its first step in the second functional, once it is predicted to gain under 4 meV more in the first or 8 meV in the second, and that gain is counted. One that runs out of steps may have up to 50 meV left. The size correction (after Kumagai and Oba) uses a static permittivity taken as 13.5 to 15.0 by axis. In our DFT code's perturbation theory with r²SCAN a polar vibration is too near zero in frequency to fix the permittivity, and that vibration is taken as real and very soft. Of two sites it is on the one that is lowest at a charge of +2, by 0.27 eV in PBEsol. Its other charges were started only there, and on another site its levels may differ.", "VASP then ran HSE06 on four of the defect's structures and on the perfect cell, with the atoms held. Those are the states that were stable in r²SCAN or might become so, and the hybrid hasn't tested any other charge. The valence-band top is the perfect cell's highest level, moved by r²SCAN's step from its k-point to the true top, and the gap of 1.1 eV is HSE06's by our DFT code. These values leave out spin–orbit coupling, which narrows the ground state's gap by 0.25 eV.", "As the Fermi level rises through the gap, the defect's charge goes from +2 to 0. (+2/0) lies 0.67 eV above the valence-band top and 0.46 eV below the conduction-band bottom. It takes more than one electron at once (negative U), and there the charge +1 lies 0.43 eV higher by a hydrogen-like estimate. No negative state was found to be stable in the gap.", "Counting from the valence-band top, the study from r²SCAN+rVV10's energies, in the same gap, has (+2/0) at 0.39 eV.", "At a charge of +2, its nearest Mg (at first 2.78 Å away) moves about 0.65 Å outwards, and its 3 nearest Hg (at first 2.83 Å away) move about 0.7 Å outwards. At a charge of 0, one Hg atom nearby moves 1.9 Å towards the site, and then has 1 Mg at 2.82 Å.", "No run was made at a negative charge, since the search stops where PBEsol shows no level of the defect's own for more electrons, so such a state isn't ruled out.", "Another form of this crystal is 4 meV per atom lower, so this one may be unstable to a distortion that this supercell can't hold."]}, "run_times": {"this_property": ["Our DFT code, r²SCAN single point, 2 runs (12 atoms): 13 s (3×3×3 k-mesh) and 30 s (90 k-points) on 4 vCPUs (AMD EPYC).", "Our DFT code, r²SCAN single point with band energies (12 atoms, 60 k-points, bands at 70 k-points): 19 s on 16 vCPUs (AMD EPYC).", "Our DFT code, r²SCAN single point with band energies (12 atoms, 60 k-points, bands at 4 k-points): 24 s on 4 vCPUs (AMD EPYC).", "Our DFT code, HSE06 single point (12 atoms, 36 k-points): 2.3 min on 16 vCPUs (Intel Xeon).", "Our DFT code, r²SCAN single point with band energies (12 atoms, 60 k-points, bands at 4 k-points): 23 s on 4 vCPUs (Intel Xeon).", "Our DFT code, r²SCAN DFPT Γ-point phonons, permittivity and Born charges with their ground state (12 atoms, 90 k-points, further k-points of its own for the field's response): 5.7 min on 16 vCPUs (Intel Xeon).", "pydefect, finite-size charge corrections, 15 runs: 2 to 3 s each on 4 vCPUs, summing to 32 s.", "Its runs, timed or not, include those on the perfect crystal, and the semilocal search for the defect's structures."]}}